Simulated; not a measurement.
{"formula": "Mg6HfS8", "space_group": "Fm-3m", "property": "band gap under pressure", "method": {"name": "r²SCAN, from cells of slightly less and more volume with the shape and atoms relaxed, at 0 K", "program": "dft", "known_error": "In our tests of r²SCAN on nine mostly stiff crystals without moments, the gap's dE/d ln V was on average 1.0 eV from the measured one and its dE/dP 7 meV per GPa, though a soft crystal's error per GPa can be many times that."}, "notes": ["The slopes leave out spin–orbit coupling, which can change them.", "The remaining notes are on the crystal's structure and ground state.", "The gap in r²SCAN is typically 20 to 30% too narrow, by our tests."], "structure": {"cell": {"a": 10.428}, "sites": [["Mg", "24d", 0, 0.25, 0.25], ["Hf", "4a", 0, 0, 0], ["S", "8c", 0.25, 0.25, 0.25], ["S", "24e", 0.2441, 0, 0]], "relaxed_in": "r²SCAN", "starting_structure": "a calculated one, made by putting other elements into a structure from the Materials Project or the Crystallography Open Database and relaxing it with the learned potential PET-OMat"}, "values": {"gap_slope_with_pressure_meV_per_GPa": -27.7, "gap_slope_with_log_volume_eV": 1.9, "least_direct_gap_slope_with_log_volume_eV": 2.4, "hydrostatic_bulk_modulus_GPa": 68.5}, "ground_state": {"method": "r²SCAN", "program": "dft", "energy_above_hull_meV_per_atom": 10, "band_gap_eV": 2.78, "band_gap_with_spin_orbit_eV": 2.71, "magnetic_order": "none"}, "notes_on_the_results": {"notes": ["With 2% less and more volume (steps of 0.02 in ln V), and the shape and atoms relaxed, the pressure changes by +1.43 and −1.31 GPa, which is a bulk modulus of 68.5 GPa.", "The r²SCAN gap changes by −39 meV when squeezed and by +37 meV when stretched, so dE/d ln V is 1.90 eV and dE/dP is −27.7 meV per GPa.", "The least direct gap changes by −49 meV when squeezed and by +47 meV when stretched, so its dE/d ln V is 2.40 eV and its dE/dP is −35.0 meV per GPa."]}, "run_times": {"this_property": ["r²SCAN relaxation in a fixed cell, 3 runs (15 atoms, 5×5×5 k-mesh): from 12 s (2 steps) to 17 s (3 steps) on 4 vCPUs (AMD EPYC), summing to 45 s.", "r²SCAN single point with band energies, 3 runs (15 atoms, bands at 10 k-points): from 7 s (4×4×4 k-mesh) to 7 s (3×3×3 k-mesh) on 4 vCPUs (AMD EPYC), summing to 21 s.", "Together these used 4.4 vCPU-minutes."]}}